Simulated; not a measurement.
{"formula": "HfNiGa", "space_group": "P-62m", "property": "Bader charges", "method": {"name": "r²SCAN, with Bader's analysis of the density", "program": "our DFT code", "known_error": "In our tests on over 100 crystals, our DFT code's and VASP's mean charges of an element differed by 0.01 e in the median, and by about 0.3 e at most, in perchlorates, where our DFT code's match a calculation with all the electrons."}, "notes": ["Sites are numbered by element in the order of the structure's list, and are given only where an element's atoms differ by 0.05 e or more.", "A Bader charge is not an oxidation state: in a salt it's usually smaller, and in an alloy it also counts how the atoms share the space.", "Our own script averages the atoms' charges, and gives any maximum of the density on a bond between two like atoms of a non-metal or metalloid to those atoms.", "Electrons between the atoms, as in an electride, count as an atom's unless the density has a maximum there.", "The values leave out spin–orbit coupling."], "structure": {"cell": {"a": 6.822, "c": 3.386}, "sites": [["Hf", "3f", 0.4018, 0, 0], ["Ni", "1a", 0, 0, 0], ["Ni", "2d", "1/3", "2/3", 0.5], ["Ga", "3g", 0.7396, 0, 0.5]], "relaxed_in": "r²SCAN", "starting_structure": "a calculated one from the Materials Project"}, "values": {"mean_charges_e": {"Hf": 1.6, "Ni": -1.24, "Ga": -0.36}, "charges_of_unlike_sites_e": {"Ni1": -0.96, "Ni2": -1.38}, "mean_basin_volumes_Å3": {"Hf": 13.7, "Ni": 16.0, "Ga": 15.8}}, "ground_state": {"method": "r²SCAN", "program": "our DFT code", "energy_above_hull_meV_per_atom": 0, "magnetic_order": "none"}, "run_times": {"this_property": ["Our DFT code, r²SCAN single point with Bader charges (9 atoms, 960 k-points): 1.8 min on 4 vCPUs (Intel Xeon)."]}}